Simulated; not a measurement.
{"formula": "Sr2P2Se6", "space_group": "P2_1/c", "property": "relaxed structure and formation energy", "method": {"name": "r²SCAN+rVV10", "program": "dft", "known_error": "On compounds with a large volume per atom in our tests, it missed measured formation enthalpies by 0.06 eV per atom and volumes by 1.7% on average. Its competing phases and elements may have used one too. Put on one zero, their energies agreed within 0.13 meV per atom in nine of ten, but about one magnetic run in fifty ended in another state."}, "notes": ["A learned potential took the relaxation's first steps, and DFT finished it. No distortion of lower symmetry was looked for, except any that an order of spins or orbitals brings, so the crystal may be unstable against one.", "The hull is built from a list of measured and predicted phases of these elements, in the same method. Most of those were relaxed by a learned potential and then loosely by DFT, which in a few left the potential's cell as it was.", "A label such as Se1 counts that element's sites, in the structure's order.", "The gap in r²SCAN+rVV10 is typically 20 to 30% too narrow, by our tests."], "values": {"formation_energy_eV_per_atom": -1.144, "energy_above_hull_meV_per_atom": 0, "cohesive_energy_eV_per_atom": 3.86, "band_gap_eV": 2.57, "gap_is_direct": true, "least_direct_gap_eV": 2.57, "density_g_per_cm3": 4.43, "volume_Å3_per_atom": 26.68, "magnetic_order": "none", "dimensions_of_bonding": 3, "is_polar": false, "nearest_neighbours_Å": {"P–Se": 2.18, "Sr–Se": 3.16}, "neighbours": {"Sr": "8 Se at 3.16 to 3.34 Å [1 more Se at 4.04 Å]", "P": "3 Se (1 at 2.18, 1 at 2.19 and 1 at 2.20 Å) and 1 P at 2.25 Å", "Se1": "1 P at 2.19 Å and 3 Sr (1 at 3.18, 1 at 3.20 and 1 at 3.34 Å)", "Se2": "1 P at 2.20 Å and 3 Sr (1 at 3.26, 1 at 3.28 and 1 at 3.33 Å)", "Se3": "1 P at 2.18 Å and 2 Sr at 3.16 and 3.20 Å"}, "lowest_mixture_of_other_formulas": [{"formula": "SrSe", "space_group": "Fm-3m", "share_of_atoms": 0.4, "formation_energy_eV_per_atom": -2.388, "structure_is_from": "the Materials Project"}, {"formula": "P2Se3", "space_group": "P2_1/c", "share_of_atoms": 0.375, "formation_energy_eV_per_atom": -0.069, "structure_is_by_analogy": true}, {"formula": "P2Se7", "space_group": "P-1", "share_of_atoms": 0.225, "formation_energy_eV_per_atom": -0.041, "structure_is_by_analogy": true}], "energy_above_that_mixture_meV_per_atom": -154}, "measured": ["Measured at an unlisted temperature: a = 6.963 Å, b = 7.788 Å, c = 11.908 Å and β = 124.27° (Jörgens et al., Zeitschrift für anorganische und allgemeine Chemie 629, 429, 2003; COD 1536185). The relaxed volume is the same. In the measured cell, the relaxed fractional coordinates put every atom within 0.03 Å of its measured place.", "Measured: volume 26.68 Å³/atom (diffraction)."], "structure": {"cell": {"a": 6.984, "b": 7.794, "c": 11.883, "beta": 124.42}, "sites": [["Sr", "4e", 0.213, 0.1084, 0.2511], ["P", "4e", 0.1227, 0.6064, 0.0636], ["Se", "4e", 0.109, 0.1965, 0.9461], ["Se", "4e", 0.28, 0.6996, 0.959], ["Se", "4e", 0.3676, 0.0018, 0.7655]], "relaxed_in": "r²SCAN+rVV10", "before_relaxation": {"source": "a measured one from the Crystallography Open Database", "space_group": "P2_1/c", "cell": {"a": 6.963, "b": 7.788, "c": 11.908, "beta": 124.27}, "sites": [["Sr", "4e", 0.2118, 0.1064, 0.2505], ["P", "4e", 0.1205, 0.6059, 0.0631], ["Se", "4e", 0.1117, 0.1977, 0.9468], ["Se", "4e", 0.2799, 0.6995, 0.9601], ["Se", "4e", 0.3636, 0.0011, 0.7644]]}}, "notes_on_the_results": {"notes": ["Through its 8 Se, Sr shares edges with 4 Sr and 2 P, and corners with 6 Sr and 4 P. Through its 3 Se, P shares edges with 2 Sr, and corners with 4 Sr.", "The formation energy is relative to fcc Sr (ferromagnetic in r²SCAN+rVV10, unlike the real metal; the moments lower that metal by about 8 meV per Sr atom), black P (measured enthalpies usually start from red P or else from white P, which lies higher) and trigonal Se.", "Learned potentials relaxed some other structures of this formula and put them higher, and DFT didn't calculate them. The nearest is in space group R-3, and is estimated to lie about 105 meV per atom higher.", "The relaxed crystal is itself among the listed phases, one from the Materials Project, and the Materials Project or the COD lists a sample in its space group.", "No moments survive from a start with parallel spins.", "The band gap is direct, at the zone-boundary point k = (0.5, 0, 0). Here k is in the reciprocal axes of the conventional cell."]}, "run_times": {"relaxation_and_ground_state": ["r²SCAN+rVV10 single point, 2 runs (20 atoms): 11 s (24 k-points, spin-polarised) and 13 s (72 k-points) on 16 vCPUs (AMD EPYC).", "r²SCAN+rVV10 relaxation (20 atoms, 24 k-points, 6 steps): 18 s on 16 vCPUs (AMD EPYC).", "r²SCAN+rVV10 single point with band energies, 3 runs (20 atoms, 24 k-points): from 13 s (bands at 15 k-points) to 17 s (bands at 55 k-points) on 16 vCPUs (AMD EPYC), summing to 45 s.", "Together these used 23 vCPU-minutes."]}}